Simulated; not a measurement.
{"formula": "Ag3NiCl6", "space_group": "R-3", "property": "plasma frequency and Fermi velocity", "method": {"name": "r²SCAN+U (U = 2.4 eV on Ni)", "program": "The DFT code and BoltzTraP2 26.3.1", "known_error": "In our tests on 28 metals, its plasma frequencies missed the measured ones by 13% in the median and were mostly too high, most of all in the magnets Fe and FeSn, at 1.7 and 2.6 times the measured."}, "notes": ["BoltzTraP2 interpolated the bands from 742 irreducible k-points. The sums over the Fermi surface are at 300 K, without spin–orbit coupling. The plasma frequency is Drude's, unscreened. All electrons are taken to have one mean free path λ, which isn't calculated. Correlations that make electrons heavier are left out.", "These figures depend on the U, and this method can leave a real Mott insulator metallic.", "These are the figures of the magnetic order that is given, and can change much with that order.", "The remaining notes are on the crystal's structure and ground state.", "r²SCAN+U can choose the wrong magnetic order, or give one to a crystal that really has none."], "caution": "The crystal's structure or ground state is in some doubt; see the notes after the results.", "structure": {"cell": {"a": 11.083, "c": 12.538}, "sites": [["Ag", "18f", 0.0458, 0.2811, 0.1981], ["Ni", "3a", 0, 0, 0], ["Ni", "3b", 0, 0, 0.5], ["Cl", "18f", 0.0025, 0.1839, 0.3929], ["Cl", "18f", 0.0126, 0.1803, 0.885]], "relaxed_in": "r²SCAN+U (U = 2.4 eV on Ni)", "starting_structure": "a calculated one from the Alexandria database"}, "values": {"plasma_frequency_eV": 0.61, "rms_fermi_velocity_1e5_m_per_s": 0.99, "resistivity_times_mean_free_path_1e-16_ohm_m2": 140, "lowest_plasma_frequency_eV": 0.5, "highest_plasma_frequency_eV": 0.65, "resistivity_times_mean_free_path_along_best_axis_1e-16_ohm_m2": 125, "resistivity_times_mean_free_path_along_worst_axis_1e-16_ohm_m2": 182, "spin_polarisation_of_current_percent": 99}, "ground_state": {"method": "r²SCAN+U", "program": "dft", "energy_above_hull_meV_per_atom": 57, "magnetic_order": "ferromagnetic", "kind_of_order_is_decided_in_this_method": false}, "notes_on_the_results": {"notes": ["The plasma frequency is 0.65 eV in the ab plane and 0.50 along c, with a root mean square of 0.61.", "The resistivity times λ is 125 × 10⁻¹⁶ Ω m² in the ab plane and 182 along c, with a harmonic mean of 140.", "The mean plasma frequency is 0.61 eV for the majority spin and 0.03 eV for the minority spin, which add in squares. In these sums the two spins have 0.32 and 0.00 states per eV and atom. With one relaxation time, the current's spin polarisation is 99%, in favour of the majority spin.", "The remaining notes are on the crystal's structure and ground state.", "The magnetic order is undecided, since the lowest states are too close to rank with confidence.", "The crystal comes out as a metal with its U, which suits insulators: a U favours moments, and an order of charges or orbitals that would open a gap can be missed."]}, "run_times": {"this_property": ["r²SCAN+U single point with band energies, 12 runs (20 atoms, 250 k-points, spin-polarised): from 82 s to 2.3 min (both of those: bands at 160 k-points) on 16 vCPUs (Intel Xeon), summing to 21 min.", "BoltzTraP2, band interpolation and Boltzmann transport, 4 runs (20 atoms, 11 bands): from 3 s (35 irreducible k-points) to 6 s (742 irreducible k-points) on 4 vCPUs (AMD EPYC), summing to 18 s.", "Together these used 5.7 vCPU-hours."]}}